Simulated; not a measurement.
{"formula": "Tl3InO6", "space_group": "R-3", "property": "Bader charges", "method": {"name": "r²SCAN, with Bader's analysis of the density", "program": "our DFT code", "known_error": "In our tests on over 100 crystals, our DFT code's and VASP's mean charges of an element differed by 0.01 e in the median, and by about 0.3 e at most, in perchlorates, where our DFT code's match a calculation with all the electrons."}, "notes": ["A Bader charge is not an oxidation state: in a salt it's usually smaller, and in an alloy it also counts how the atoms share the space.", "Our own script averages the atoms' charges, and gives any maximum of the density on a bond between two like atoms of a non-metal or metalloid to those atoms.", "The values leave out spin–orbit coupling.", "The remaining notes are on the crystal's structure and ground state.", "The gap of an oxide of Zn, Cd, In or tetravalent Sn in r²SCAN is often half the real one."], "structure": {"cell": {"a": 9.406, "c": 11.318}, "sites": [["Tl", "18f", 0.0405, 0.2661, 0.2114], ["In", "3a", 0, 0, 0], ["In", "3b", 0, 0, 0.5], ["O", "18f", 0.0259, 0.1864, 0.8768], ["O", "18f", 0.0254, 0.2114, 0.4037]], "relaxed_in": "r²SCAN", "starting_structure": "a calculated one from the Alexandria database"}, "values": {"mean_charges_e": {"Tl": 1.61, "In": 1.96, "O": -1.13}, "mean_basin_volumes_Å3": {"Tl": 16.8, "In": 11.7, "O": 13.7}}, "ground_state": {"method": "r²SCAN", "program": "our DFT code", "energy_above_hull_meV_per_atom": 19, "magnetic_order": "none"}, "run_times": {"this_property": ["Our DFT code, r²SCAN single point with Bader charges (20 atoms, 324 k-points): 13 s on 16 vCPUs (Intel Xeon)."]}}